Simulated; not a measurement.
{"fragment": "Ru(acac)2(CO)2", "formula": "RuC12H14O6", "covered_by": "acac*, 3 in the cell, or 1.9 a nm²", "abbreviations": {"acac": "acetylacetonate, C5H7O2"}, "face": "RuAl(100)", "about": "Part of a network of reactions for the thermal atomic layer deposition of RuAl on itself. The slab was cut from the crystal at rev-vdW-DF2's lattice (a = 2.993 Å), and is 8.8 Å thick, with its lowest 57% of atoms held and Al outermost. In rev-vdW-DF2 it had the lowest surface energy of 8 endings of 5 low-index faces that aren't polar, each in its smallest cell, at chemical potentials midway between those of the film's equilibria with its two neighbouring solids. In rev-vdW-DF2's tests of this slab with Cl, CO and an adatom, a finer k-mesh than the energies' moved an energy of adsorption by up to 0.02 eV (0.9%), a wider cell (where the site was the same) by 0.02 eV (0.9%), and more held layers by 0.02 eV (1.2%), where the percentages are of those energies' mean size.", "method": "Plane-wave PAW DFT in our DFT code. rev-vdW-DF2 made the structures and vibrations, from starts that learned potentials proposed, and r²SCAN+rVV10, optB88-vdW and RPBE are single points on those structures. optB88-vdW is close kin to rev-vdW-DF2, so their agreement shows little. RPBE has no dispersion, so it binds large fragments too weakly, to the slab and to each other. A star marks what is adsorbed. Energies are electronic, with no zero-point energy unless they say so. PET-MAD ran with D3 dispersion. The slab is Al72Ru54, with its lowest 72 atoms held, in a cell of 1.61 nm² by 30 Å, with a dipole correction. Its k-mesh is 2×2 shifted for structures and 3×3 for energies, which are extrapolated from a Gaussian smearing of 0.2 eV. Each energy had a search for lower electronic states. rev-vdW-DF2's also tested for a magnet, and the other methods have spin only where it found one. In a bond or a structure the slab's atoms are marked (s) and the layer's (l), and z is from the slab's highest atom under the layer alone. Atoms count as bonded within 1.22 times the sum of their covalent radii plus 0.1 Å, and hollows of different stacking aren't told apart. Wavenumbers are with the slab held still, so by the reduced mass the stretch of a bond to one of its atoms is too low, by up to about half where that atom is much the lighter. The layer is held still too, so the stretch of a heavy atom's bond to one of its light atoms can be several times too low. The layer's copies are spectators, and whatever the equation names is added to them. Every structure has that same count, which stay whole on the slab but are arranged anew, and its energy is taken against the layer alone, as its own search arranged it, which needn't be the lowest way. What is added can squeeze the spectators into the rest of a small cell, which can cost more than on a wide face at this coverage. Only a metal atom that is added, bare or in a complex, may bond to spectators, and not if one of its ligands is their like. Any other bond to one counts as another species, and so as another step. Whether such a layer would form, or last at a process's temperature, isn't tested here.", "the_layer_alone_in_rev-vdW-DF2": {"copies_by_their_bonds": {"O to 1 Al (×2)": 3}}, "known_errors": ["Against 9 binding energies of H, O and small molecules on Ru, Rh and Ir, derived from measurements, the mean absolute error was 0.33 eV (29% of the mean size) in rev-vdW-DF2, 0.49 (43%) in r²SCAN+rVV10, 0.33 (29%) in optB88-vdW and 0.29 (25%) in RPBE. In rev-vdW-DF2, all of them were too strong. RPBE's error is mostly that of NH₃ and two alkanes, which it binds too weakly or not at all. In rev-vdW-DF2, 7 differences between them of over 0.2 eV (0.61 on average) were 25% off, and 100% had the right sign. So rev-vdW-DF2 missed our pass mark (0.2 eV and 25%, with differences under 50% off and 85% right in sign). Trends between faces are barely tested. No measured case had a halogen, a precursor or a large ligand, or was on Mo or a compound.", "In all 26 whole reactions that were checked against tabulated enthalpies (of metal halides, carbonyls and RuO₄), all four methods put the way from the gaseous precursor to the film too far uphill, by a mean 1.6 to 1.9 eV a molecule (47% to 57% of the mean size). Their spread doesn't show this error, and how it's shared among the steps is unknown.", "That check is of clean faces. Among spectators only two values were checked, water's binding among O on Ru and CO's barrier to burning among O on Rh (with 0.44 of a layer, against the measured 0.5), and the mean absolute error was 0.18 eV (20% of the mean size) in rev-vdW-DF2, 0.33 (37%) in r²SCAN+rVV10, 0.18 (21%) in optB88-vdW and 0.27 (30%) in RPBE. These are too few for a pass.", "A lower arrangement may exist. A fragment that is no step's reactant has seldom had such a start.", "Of 161 random states and tops on covered faces, a search twice as long from another seed found one lower by over 0.1 eV for 29 (18%), by 1.12 eV at most, and only a higher one for 25. It found one for 1 of the 2 that had none.", "In 14 random cases with no spin in the narrower cells, VASP's r²SCAN+rVV10 gave the saddles' heights over their two ends within 0.008 eV of this program's on average (1.0% of their mean size), and 0.04 eV at worst."], "search": "The learned potential PET-MAD relaxed 56 starts, and then 32 changes to the lowest. The starts brought the free molecule down onto the layer or into a hole in it, or took its poses from the clean face, so a lower form may lie behind a barrier. One more had DFT's state on the clean face, held while the spectators settled. Another learned potential relaxed the lowest again. DFT relaxed 6 of the proposed structures. The given state is from one that was taken from the path of a step.", "reaction": "Ru(acac)2(CO)2(g) → Ru(acac)2(CO)2*", "its_energy_eV": {"covered": {"rev-vdW-DF2": -3.86, "r²SCAN+rVV10": -3.8, "optB88-vdW": -4.36, "RPBE": -0.25, "range": "4.11 eV, 134% of their mean size (0.56 eV without RPBE)", "signs": "agree"}, "clean": {"rev-vdW-DF2": -4.51, "r²SCAN+rVV10": -4.46, "optB88-vdW": -4.86, "RPBE": -2.2}}, "rise_from_the_clean_face_eV": {"rev-vdW-DF2": 0.65, "r²SCAN+rVV10": 0.66, "optB88-vdW": 0.5, "RPBE": 1.95, "range": "1.45 eV, 154% of their mean size (0.16 eV without RPBE)", "signs": "agree"}, "in_rev-vdW-DF2": {"bonded": "O to 1 Al (×4); C to 1 Al", "bonded_on_the_clean_face": "O to 1 Al (×4); C to 1 Al", "bonds_to_the_slab_Å": {"O7–Al(s)": [1.84], "C8–Al(s)": [2.54], "O15–Al(s)": [1.86], "O21–Al(s)": [1.84], "O29–Al(s)": [1.8]}, "own_bonds_Å": {"Ru1–C6": 2.14, "C2–C6": 1.52, "C6–O7": 1.39, "C6–C8": 1.49, "C8–C10": 1.39, "C10–C11": 1.49, "C10–O15": 1.32, "C16–C20": 1.5, "C20–O21": 1.34, "Ru1–C22": 2.33, "C20–C22": 1.41, "Ru1–C24": 2.25, "C22–C24": 1.45, "C24–C25": 1.51, "C24–O29": 1.38, "Ru1–C30": 1.89, "C30–O31": 1.17, "Ru1–C32": 1.83, "C32–O33": 1.17}, "bader_charge_e": -3.42, "bader_charges_e": {"Ru1": 0.68, "C2": 0.03, "C6": 0.49, "O7": -1.29, "C8": -0.29, "C10": 0.67, "C11": 0.01, "O15": -1.32, "C16": 0.03, "C20": 0.58, "O21": -1.33, "C22": -0.25, "C24": 0.44, "C25": 0.04, "O29": -1.33, "C30": 0.81, "O31": -1.15, "C32": 0.83, "O33": -1.15}, "work_function_eV": {"the_layer_alone": 2.74, "with_it": 3.84}, "to_the_nearest_spectators_Å": ["H14–H(l) 2.36", "H18–H(l) 2.37", "Ru1–H(l) 3.03"], "structure_Å": "Ru1 0.00 0.00 3.87; C2 -0.09 -3.07 3.43; H3 0.03 -3.91 2.71; H4 0.52 -3.27 4.32; H5 -1.14 -3.02 3.72; C6 0.31 -1.78 2.73; O7 -0.66 -1.39 1.82; C8 1.65 -1.70 2.10; H9 1.64 -0.91 1.35; C10 2.97 -1.90 2.52; C11 3.43 -2.61 3.75; H12 4.06 -1.92 4.33; H13 4.06 -3.47 3.46; H14 2.60 -2.94 4.39; O15 3.94 -1.40 1.78; C16 -2.31 2.42 3.93; H17 -1.53 2.64 4.67; H18 -2.80 3.36 3.61; H19 -3.08 1.80 4.41; C20 -1.78 1.71 2.71; O21 -2.74 1.32 1.86; C22 -0.45 1.62 2.26; H23 -0.44 1.10 1.29; C24 0.91 1.72 2.75; C25 1.32 2.84 3.69; H26 2.28 2.61 4.18; H27 1.45 3.77 3.10; H28 0.57 3.02 4.47; O29 1.87 1.48 1.78; C30 -1.10 -0.79 5.19; O31 -1.62 -1.09 6.19; C32 1.45 -0.10 4.98; O33 2.33 -0.10 5.76; Al(s) -0.54 -1.06 0.02; Al(s) 1.66 -3.04 -0.06; Al(s) 3.83 -1.01 -0.03; Al(s) -2.65 1.15 0.04; Al(s) 1.72 1.21 0.01; H(l) 2.08 -5.00 3.34; H(l) -0.99 4.88 3.42; H(l) -2.90 -0.83 3.56"}, "doubts": ["Some of these results are doubtful; see the notes after them."], "notes_on_the_results": {"doubts": ["In rev-vdW-DF2 1 of 6 starts of Ru(acac)2(CO)2* didn't stay as they were. The lowest of those bonded to a spectator, or changed or pushed off one, 0.05 eV above the given state."]}, "run_times": ["a search for a fragment's layers with the learned potential PET-MAD (266 atoms): 10,473 s on 16 vCPUs (AMD EPYC).", "anneals by molecular dynamics, and relaxations with a learned potential, and not DFT (168 atoms): 122 s on one shared H100.", "relaxations with a learned potential, and not DFT, 2 runs (168 to 201 atoms): 2 to 7 s each on one shared H100.", "rev-vdW-DF2 relaxation of a slab in our DFT code, 10 runs (168 to 201 atoms): 309 to 1,812 s each on 16 vCPUs (AMD EPYC, Intel Xeon).", "rev-vdW-DF2 single point on a slab in our DFT code, with a search for lower electronic states, 2 runs (168 atoms): 72 to 954 s each on 16 vCPUs (AMD EPYC).", "a search for a fragment's poses with the learned potential PET-MAD (159 atoms): 1,944 s on 16 vCPUs (AMD EPYC).", "a search for a fragment's poses among spectators with the learned potential PET-MAD, 2 runs (201 atoms): 1,079 to 1,277 s each on 16 vCPUs (AMD EPYC, Intel Xeon).", "a search for spectators' places around a held fragment with the learned potential PET-MAD (201 atoms): 380 s on 16 vCPUs (AMD EPYC).", "r²SCAN+rVV10 single point on a slab in our DFT code, with a search for lower electronic states (168 atoms): 415 s on 16 vCPUs (AMD EPYC).", "optB88-vdW single point on a slab in our DFT code, with a search for lower electronic states (168 atoms): 159 s on 16 vCPUs (AMD EPYC).", "RPBE single point on a slab in our DFT code, with a search for lower electronic states (168 atoms): 119 s on 16 vCPUs (AMD EPYC).", "rev-vdW-DF2 single point on a slab in our DFT code, with a search for lower electronic states (201 atoms): 196 s on 32 vCPUs (AMD EPYC).", "rev-vdW-DF2 force constants of an adsorbate by finite differences in our DFT code, 6 runs (201 atoms): 944 to 3,890 s each on 16 vCPUs (AMD EPYC, Intel Xeon).", "r²SCAN+rVV10 single point on a slab in our DFT code, with a search for lower electronic states (201 atoms): 152 s on 32 vCPUs (AMD EPYC).", "optB88-vdW single point on a slab in our DFT code, with a search for lower electronic states (201 atoms): 58 s on 32 vCPUs (AMD EPYC).", "RPBE single point on a slab in our DFT code, with a search for lower electronic states (201 atoms): 53 s on 32 vCPUs (AMD EPYC)."]}